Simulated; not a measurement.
{"formula": "CaCe2PdPt2Pb3", "space_group": "Amm2", "property": "band gap", "method": {"name": "HSE06, without phonons or spin–orbit coupling", "program": "dft", "known_error": "In our tests HSE06 closed several narrow gaps, of up to 0.3 eV, and an optical one of 0.75 eV. A zero can also be false where the real crystal has a lower symmetry."}, "notes": ["The remaining notes are on the crystal's structure and ground state.", "r²SCAN leaves the 4f electron of trivalent Ce at the Fermi level, which can make an insulator a metal. A partly filled 4f shell has several states in r²SCAN, and a calculation can end in one that is up to 0.1 eV per atom above the lowest.", "r²SCAN can give a metal moments that are too large, or that the real one lacks, and can choose the wrong order."], "caution": "Some of these results are doubtful; see the notes after them.", "values": {"band_gap_eV": 0.0}, "structure": {"cell": {"a": 4.082, "b": 13.612, "c": 7.764}, "sites": [["Ca", "2a", 0, 0, 0], ["Ce", "4d", 0, 0.2073, 0.3852], ["Pd", "2a", 0, 0, 0.5871], ["Pt", "4e", 0.5, 0.1725, 0.0987], ["Pb", "2b", 0.5, 0, 0.3277], ["Pb", "4e", 0.5, 0.1244, 0.725]], "relaxed_in": "r²SCAN", "starting_structure": "a calculated one from the Open Quantum Materials Database"}, "ground_state": {"method": "r²SCAN", "program": "dft", "energy_above_hull_meV_per_atom": 0, "band_gap_eV": 0.0, "band_gap_with_spin_orbit_eV": 0.0, "magnetic_order": "antiferromagnetic", "kind_of_order_is_decided_in_this_method": false}, "notes_on_the_results": {"notes": ["HSE06's state is the lower of two that were found with the d or f orbitals filled differently, by 6 meV per atom.", "The remaining notes are on the crystal's structure and ground state.", "The magnetic order is undecided, since the lowest states are too close to rank with confidence."]}, "run_times": {"this_property": ["HSE06 single point with band energies, with its SCF unconverged (18 atoms, 32 k-points, bands at 13 k-points, spin-polarised): 2.0 min on 16 vCPUs (AMD EPYC).", "HSE06 single point with band energies (18 atoms, 32 k-points, bands at 13 k-points, spin-polarised): 53 min on 16 vCPUs (AMD EPYC).", "HSE06 single point with band energies (18 atoms, 32 k-points, bands at 13 k-points, spin-polarised): 17 min on 32 vCPUs (Intel Xeon).", "PBEsol+U single point, 2 runs (18 atoms, 6 k-points, spin-polarised): 73 s to 5.4 min each on 4 vCPUs (Intel Xeon).", "PBEsol+U search for the lowest filling of the orbitals (18 atoms, 6 k-points, spin-polarised, light settings): 3.0 min on 4 vCPUs (Intel Xeon).", "Together these used 24 vCPU-hours."]}}